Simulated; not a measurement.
{"formula": "CaCo3Ga2", "space_group": "P6/mmm", "property": "Bader charges", "method": {"name": "r²SCAN, with Bader's analysis of the density", "program": "our DFT code", "known_error": "In our tests on over 100 crystals, our DFT code's and VASP's mean charges of an element differed by 0.01 e in the median, and by about 0.3 e at most, in perchlorates, where our DFT code's match a calculation with all the electrons."}, "notes": ["A Bader charge is not an oxidation state: in a salt it's usually smaller, and in an alloy it also counts how the atoms share the space.", "Our own script averages the atoms' charges, and gives any maximum of the density on a bond between two like atoms of a non-metal or metalloid to those atoms.", "Electrons between the atoms, as in an electride, count as an atom's unless the density has a maximum there.", "The remaining notes are on the crystal's structure and ground state.", "r²SCAN puts the magnetic metals Cr, Fe and Co too low in energy beside many of their compounds, so one that has been made can seem unstable, most of all where that element is among its competing phases.", "r²SCAN can give a metal moments that are too large, or that the real one lacks, and can choose the wrong order."], "structure": {"cell": {"a": 5.087, "c": 4.054}, "sites": [["Ca", "1a", 0, 0, 0], ["Co", "3g", 0.5, 0, 0.5], ["Ga", "2c", "1/3", "2/3", 0]], "relaxed_in": "r²SCAN", "starting_structure": "a calculated one from the Alexandria database"}, "values": {"mean_charges_e": {"Ca": 1.35, "Co": -0.3, "Ga": -0.23}, "mean_basin_volumes_Å3": {"Ca": 12.8, "Co": 15.6, "Ga": 15.6}}, "ground_state": {"method": "r²SCAN", "program": "our DFT code", "energy_above_hull_meV_per_atom": 123, "magnetic_order": "antiferromagnetic"}, "run_times": {"this_property": ["Our DFT code, r²SCAN single point with Bader charges (12 atoms, 600 k-points, spin-polarised): 81 s on 16 vCPUs (AMD EPYC)."]}}